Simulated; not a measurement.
{"formula": "Zr3(AsO4)4(O2)2", "space_group": "P-1", "property": "relaxed structure and formation energy", "method": {"name": "r²SCAN", "program": "dft", "known_error": "On oxides and halides in our tests, it missed measured formation enthalpies by 0.07 eV per atom and volumes by 1% on average. Its competing phases and elements may have used any of our builds. Put on one zero, their energies agreed within 0.13 meV per atom in nine of ten, but about one magnetic run in fifty ended in another state."}, "notes": ["The hull is built from a list of measured and predicted phases of these elements, in the same method. Most of those were relaxed by a learned potential and then loosely by DFT, which in a few left the potential's cell as it was.", "In our tests the cohesive energies of 22 transition metals missed by 0.4 eV per atom on average, and a compound carries its elements' errors in proportion.", "A label such as Zr1 counts that element's sites, in the structure's order.", "The formation energy is relative to ω-Zr (lower in r²SCAN than its usual form), black As (not its usual form) and O₂ molecules.", "Our list of phases has no other structure of this formula, so none was compared.", "Where the moments lie on non-metals, the gap in r²SCAN can be far narrower than a hybrid functional's.", "r²SCAN can choose the wrong magnetic order, or give one to a crystal that really has none."], "values": {"formation_energy_eV_per_atom": -1.876, "energy_above_hull_meV_per_atom": 74, "cohesive_energy_eV_per_atom": 5.04, "band_gap_eV": 1.64, "gap_is_direct": true, "least_direct_gap_eV": 1.64, "density_g_per_cm3": 3.42, "volume_Å3_per_atom": 16.07, "magnetic_order": "antiferromagnetic", "kind_of_order_is_decided_in_this_method": true, "net_moment_μB_per_formula_unit": 0.0, "dimensions_of_bonding": 3, "is_polar": false, "nearest_neighbours_Å": {"O–O": 1.2, "As–O": 1.66, "Zr–O": 2.0}, "neighbours": {"Zr1": "6 O (2 at 2.00, 2 at 2.01 and 2 at 2.39 Å) [ZrO₆ octahedron, uneven bonds]", "Zr2": "6 O at 2.06 to 2.10 Å [ZrO₆ octahedron, angles 86 to 94°]", "As1 and As2": "4 O at 1.66 to 1.70 Å [AsO₄ tetrahedron, angles 106 to 113°]", "O1, O2, O3, O4, O5, O8, O9 and O10": "1 As at 1.66 to 1.70 Å and 1 Zr at 2.00 to 2.10 Å (As–O–Zr 128 to 162°)", "O6": "1 O at 1.20 Å", "O7": "1 O at 1.20 Å and 1 Zr at 2.39 Å (O–O–Zr 133°)"}, "lowest_mixture_of_other_formulas": [{"formula": "Zr2O(AsO4)2", "space_group": "C2/m", "share_of_atoms": 0.481, "formation_energy_eV_per_atom": -2.461, "structure_is_by_analogy": true}, {"formula": "ZrAs2O7", "space_group": "P2_1/c", "share_of_atoms": 0.37, "formation_energy_eV_per_atom": -2.053, "structure_is_by_analogy": true}, {"formula": "O2", "space_group": "C2/m", "share_of_atoms": 0.148, "formation_energy_eV_per_atom": -0.028, "structure_is_from": "the Materials Project"}], "energy_above_that_mixture_meV_per_atom": 74}, "structure": {"cell": {"a": 5.564, "b": 8.879, "c": 9.444, "alpha": 111.51, "beta": 90.56, "gamma": 90.64}, "sites": [["Zr", "1a", 0, 0, 0], ["Zr", "2i", 0.2748, 0.7251, 0.4235], ["As", "2i", 0.2065, 0.3115, 0.3444], ["As", "2i", 0.2393, 0.1339, 0.7073], ["O", "2i", 0.0236, 0.2626, 0.704], ["O", "2i", 0.0712, 0.6738, 0.5866], ["O", "2i", 0.182, 0.0812, 0.8601], ["O", "2i", 0.1955, 0.1546, 0.1732], ["O", "2i", 0.2363, 0.9674, 0.5506], ["O", "2i", 0.2647, 0.6471, 0.9335], ["O", "2i", 0.2856, 0.79, 0.96], ["O", "2i", 0.2869, 0.4754, 0.3074], ["O", "2i", 0.4101, 0.2716, 0.4557], ["O", "2i", 0.4905, 0.7742, 0.2637]], "relaxed_in": "r²SCAN", "before_relaxation": {"source": "a calculated one from the Alexandria database", "space_group": "P-1", "cell": {"a": 5.657, "b": 9.02, "c": 9.607, "alpha": 111.32, "beta": 90.54, "gamma": 91.03}, "sites": [["Zr", "1a", 0, 0, 0], ["Zr", "2i", 0.2747, 0.7265, 0.4252], ["As", "2i", 0.208, 0.3123, 0.3443], ["As", "2i", 0.237, 0.134, 0.7067], ["O", "2i", 0.0207, 0.2623, 0.7038], ["O", "2i", 0.0692, 0.6742, 0.5855], ["O", "2i", 0.1802, 0.0817, 0.8603], ["O", "2i", 0.1927, 0.1579, 0.1712], ["O", "2i", 0.2343, 0.9667, 0.5507], ["O", "2i", 0.2661, 0.6501, 0.9397], ["O", "2i", 0.2849, 0.7935, 0.9639], ["O", "2i", 0.288, 0.4785, 0.3092], ["O", "2i", 0.4149, 0.2689, 0.4516], ["O", "2i", 0.4913, 0.774, 0.2655]]}}, "notes_on_the_results": {"notes": ["DFT reaches this structure both by itself and after a learned potential has taken the relaxation's first steps. No distortion of lower symmetry was looked for, except any that an order of spins or orbitals brings, so the crystal may be unstable against one.", "Through its 6 O, Zr1 shares corners with 4 As. Through its 6 O, Zr2 shares corners with 6 As. Through its 4 O, each As shares corners with 4 Zr.", "The band gap is direct, at the zone-boundary point k = (0.5, −0.5, 0.5). The conduction bands are as low at the zone-boundary point k = (0.5, 0, 0), to within 0.01 eV. Here k is in the reciprocal axes of the conventional cell."]}, "run_times": {"relaxation_and_ground_state": ["The learned potential PET-MAD, first guess at the structure, which DFT may not use (27 atoms): 25 s on 4 vCPUs (AMD EPYC).", "r²SCAN single point, 23 runs (spin-polarised): from 8 s (27 atoms, 24 k-points, light settings) to 41 s (27 atoms, 96 k-points) on 16 vCPUs (AMD EPYC), summing to 5.9 min.", "r²SCAN single point (27 atoms, 24 k-points, light settings): 16 s on 4 vCPUs (AMD EPYC).", "r²SCAN relaxation, 2 runs (27 atoms, spin-polarised): 19 s (12 k-points, 7 steps) and 31 s (24 k-points, 11 steps) on 16 vCPUs (AMD EPYC).", "r²SCAN single point (27 atoms, 24 k-points, spin-polarised, light settings): 19 s on 16 vCPUs (AMD EPYC).", "r²SCAN single point with band energies, 2 runs (27 atoms, 96 k-points, spin-polarised): 56 s (bands at 15 k-points) and 66 s (bands at 68 k-points) on 16 vCPUs (AMD EPYC).", "Together these used 2.5 vCPU-hours."]}}